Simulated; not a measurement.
{"formula": "ZrPd6Sn", "space_group": "P4/mmm", "property": "plasma frequency and Fermi velocity", "method": {"name": "r²SCAN", "program": "The DFT code and BoltzTraP2 26.3.1", "known_error": "In our tests on 28 metals, its plasma frequencies missed the measured ones by 13% in the median and were mostly too high, most of all in the magnets Fe and FeSn, at 1.7 and 2.6 times the measured."}, "notes": ["BoltzTraP2 interpolated the bands from 160 irreducible k-points. The sums over the Fermi surface are at 300 K, without spin–orbit coupling. The plasma frequency is Drude's, unscreened. All electrons are taken to have one mean free path λ, which isn't calculated. Correlations that make electrons heavier are left out."], "structure": {"cell": {"a": 4.006, "c": 7.98}, "sites": [["Zr", "1a", 0, 0, 0], ["Pd", "1c", 0.5, 0.5, 0], ["Pd", "1d", 0.5, 0.5, 0.5], ["Pd", "4i", 0, 0.5, 0.247], ["Sn", "1b", 0, 0, 0.5]], "relaxed_in": "r²SCAN", "starting_structure": "a calculated one from the Alexandria database"}, "values": {"plasma_frequency_eV": 3.4, "rms_fermi_velocity_1e5_m_per_s": 5.88, "resistivity_times_mean_free_path_1e-16_ohm_m2": 25.7, "lowest_plasma_frequency_eV": 3.23, "highest_plasma_frequency_eV": 3.49, "resistivity_times_mean_free_path_along_best_axis_1e-16_ohm_m2": 24.4, "resistivity_times_mean_free_path_along_worst_axis_1e-16_ohm_m2": 28.8}, "ground_state": {"method": "r²SCAN", "program": "dft", "energy_above_hull_meV_per_atom": 0, "magnetic_order": "none"}, "notes_on_the_results": {"notes": ["The plasma frequency is 3.49 eV in the ab plane and 3.23 along c, with a root mean square of 3.40. On their own k-mesh, these sums have 0.21 states per eV and atom at the Fermi level.", "The resistivity times λ is 24.4 × 10⁻¹⁶ Ω m² in the ab plane and 28.8 along c, with a harmonic mean of 25.7."]}, "run_times": {"this_property": ["r²SCAN single point with band energies, 2 runs (8 atoms, 384 k-points): 20 s (bands at 65 k-points) and 23 s (bands at 160 k-points) on 4 vCPUs (AMD EPYC).", "r²SCAN single point with band energies (8 atoms, 384 k-points, bands at 320 k-points): 15 s on 16 vCPUs (AMD EPYC).", "BoltzTraP2, band interpolation and Boltzmann transport, 2 runs (8 atoms, 3 bands): 5 s (65 irreducible k-points) and 6 s (160 irreducible k-points) on 4 vCPUs (AMD EPYC).", "Together these used 7.6 vCPU-minutes."]}}